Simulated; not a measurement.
{"formula": "Ta6IrSn", "space_group": "Pm-3", "property": "optical response and colour of a metal", "method": {"name": "r²SCAN", "program": "dft", "known_error": "In our tests on 21 metals, its reflectance near 633 nm missed the measured one by 4 percentage points in the median, but by 19 to 28 in copper, TiN and AuAl₂, and in an earlier test by 38 in VN."}, "notes": ["The spectrum is that of independent particles, without local fields or spin–orbit coupling. The free electrons' damping isn't calculated, but taken as 0.1 eV. The transitions between bands are smeared by 0.1 eV, and their lifetimes, which would smooth peaks and dips, are left out.", "A reflectance is a flat surface's at normal incidence, and the colour is that of its mirror reflection in daylight. They and ε are means over polarisations. The film is free-standing and has that mean ε, and the sunlight is AM1.5G. The sphere is far smaller than the wavelength, and a value for a range is a mean over photon energy.", "The lowest plasmon is taken as the first energy at which ε₁ rises through zero with an ε₂ under 2, or under 5 if that zero is sharp. The strongest peak of energy loss can lie far higher. Over 8 eV ε₁ often grazes zero, so the plasmon can be many eV wide, and another zero could have counted. Its energy hasn't been tested against measurement.", "The remaining notes are on the crystal's structure and ground state.", "r²SCAN puts grey tin, the reference for Sn, about 0.1 eV per atom too far below white tin, the metal (against the real difference in Mehl et al., arXiv:2010.07168). So a metal's formation energy can be about 0.1 eV too high for each Sn atom, as our fit to measured intermetallics also finds, with a wide scatter. That changes its energy above the hull only where elemental Sn is a competing phase."], "structure": {"cell": {"a": 5.216}, "sites": [["Ta", "6f", 0.245, 0, 0.5], ["Ir", "1a", 0, 0, 0], ["Sn", "1b", 0.5, 0.5, 0.5]], "relaxed_in": "r²SCAN", "starting_structure": "a calculated one from the Open Quantum Materials Database"}, "values": {"unscreened_plasma_energy_of_free_electrons_eV": 3.17, "lowest_plasmon_eV": 21.16, "interband_onset_eV": null, "reflectance_percent": {"450 nm": 56, "550 nm": 65, "633 nm": 67, "650 nm": 66}, "permittivity_at_633_nm": {"ε1": -5.4, "ε2": 41}, "interband_ε2": {"0.5 eV": 86, "0.75 eV": 45, "1 eV": 29, "1.25 eV": 38, "1.5 eV": 44, "2 eV": 38, "3 eV": 19, "5 eV": 12}, "plasmonic_quality_−ε1/ε2_at_633_nm": 0.13, "colour_CIELAB": {"L*": 84, "a*": 1, "b*": 7, "C*": 7}, "sunlight_absorbed_by_an_opaque_piece_percent": 38, "daylight_through_a_10_nm_film_percent": 15, "absorption_of_a_small_sphere_in_water_um2_per_um3": {"400 to 700 nm": 11, "700 to 1350 nm": 3.0}, "mean_interband_ε2_from_800_to_2500_nm": 44}, "ground_state": {"method": "r²SCAN", "program": "dft", "energy_above_hull_meV_per_atom": 62, "magnetic_order": "none"}, "notes_on_the_results": {"notes": ["The mean ε₁ first rises through zero at 0.88 eV, but with an ε₂ of 33 that is too damped to count as a plasmon. The lowest zero that is sharp, or has little loss, is the plasmon at 21.16 eV.", "Up to 8 eV, the mean ε₂ of the transitions between bands has local peaks of 45 at 1.7 eV and 10 at 6.7 eV. It is already over 1 at 0.3 eV, the lowest energy that is looked at, so no onset is given. A clear window, in which it stays under 1 just above the plasmon, is looked for only where the plasmon lies under 5 eV.", "The absorption of a small sphere of it in water has no strong, clear peak between 0.5 and 5 eV, but rises to 41 μm² per μm³ by 5 eV. The sphere's plasmon needs ε₁ near −3.5 and a small ε₂."]}, "run_times": {"this_property": ["r²SCAN single point with independent-particle optics (8 atoms, 432 k-points, 133 bands, k·p interpolation between the k-points): 41 s on 4 vCPUs (AMD EPYC)."]}}